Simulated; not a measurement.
{"formula": "SeI2", "space_group": "Fd-3m", "property": "relaxed structure and formation energy", "method": {"name": "r²SCAN+rVV10", "program": "dft"}, "notes": ["A learned potential took the relaxation's first steps, and DFT finished it. No distortion of lower symmetry was looked for, except any that an order of spins or orbitals brings, so the crystal may be unstable against one.", "The values with spin–orbit coupling rest on a further run, with no atom moved. All the others leave it out.", "The hull is built from a list of measured and predicted phases of these elements, in the same method. Most of those were relaxed by a learned potential and then loosely by DFT, which in a few left the potential's cell as it was."], "caution": "Some of these results are doubtful; see the notes after them.", "values": {"formation_energy_eV_per_atom": 0.158, "energy_above_hull_meV_per_atom": 163, "cohesive_energy_eV_per_atom": 1.71, "band_gap_eV": 0.12, "gap_is_direct": false, "least_direct_gap_eV": 1.1, "density_g_per_cm3": 2.16, "volume_Å3_per_atom": 85.29, "magnetic_order": "none", "formation_energy_with_spin_orbit_eV_per_atom": 0.155, "band_gap_with_spin_orbit_eV": 0.17, "least_direct_gap_with_spin_orbit_eV": 1.04, "dimensions_of_bonding": 3, "is_polar": false, "nearest_neighbours_Å": {"Se–I": 2.75}, "neighbours": {"Se": "4 I at 2.75 Å [SeI₄ tetrahedron]", "I": "2 Se at 2.75 Å (180° apart)"}, "lowest_mixture_of_other_formulas": [{"formula": "SeI3", "space_group": "C2/m", "share_of_atoms": 0.889, "formation_energy_eV_per_atom": -0.006, "structure_is_from": "OQMD"}, {"formula": "Se", "share_of_atoms": 0.111}], "energy_above_that_mixture_meV_per_atom": 163}, "structure": {"origin_choice": 2, "cell": {"a": 12.697}, "sites": [["Se", "8a", 0.125, 0.125, 0.125], ["I", "16c", 0, 0, 0]], "relaxed_in": "r²SCAN+rVV10", "before_relaxation": {"source": "a calculated one from the Open Quantum Materials Database", "space_group": "Fd-3m", "origin_choice": 2, "cell": {"a": 12.784}, "sites": [["Se", "8a", 0.125, 0.125, 0.125], ["I", "16c", 0, 0, 0]]}}, "notes_on_the_results": {"notes": ["With a gap as narrow as this crystal's, r²SCAN+rVV10 can put the wrong valley lowest, as it does in Ge.", "Through its 4 I, Se shares corners with 4 Se (Se–I–Se 180°).", "The formation energy is relative to trigonal Se and solid I₂.", "Another structure of this formula, one from the Materials Project in space group P4_2/mnm, whose strongest bonds, judged by their lengths, form chains, lies 33 meV per atom below the crystal. That structure has a formation energy of 0.124 eV per atom and 41.7 Å³ per atom, and is listed with 6 atoms in its primitive cell. On its own mesh of k-points, that structure's gap is 1.1 eV in r²SCAN+rVV10.", "The relaxed crystal is itself among the listed phases, one from OQMD.", "No moments survive from a start with parallel spins.", "The band gap is indirect, from X to Γ. The least direct gap lies at Γ.", "In r²SCAN+rVV10, a gap as narrow as this crystal's is often half the real one, or less."], "on_the_method": {"known_error": "On compounds with a large volume per atom in our tests, it missed measured formation enthalpies by 0.06 eV per atom and volumes by 1.7% on average. Its competing phases and elements may have used any of our builds. Put on one zero, their energies agreed within 0.13 meV per atom in nine of ten, but about one magnetic run in fifty ended in another state."}}, "run_times": {"relaxation_and_ground_state": ["The learned potential PET-MAD, first guess at the structure, which DFT may not use (6 atoms): 6 s on 4 vCPUs (AMD EPYC).", "r²SCAN+rVV10 single point, 4 runs (6 atoms, 3×3×3 k-mesh): from 8 s (light settings) to 16 s (spin-polarised) on 4 vCPUs (Intel Xeon), summing to 42 s.", "r²SCAN+rVV10 relaxation (6 atoms, 4×4×4 k-mesh, 4 steps): 15 s on 4 vCPUs (Intel Xeon).", "r²SCAN+rVV10 relaxation (6 atoms, 5×5×5 k-mesh, 2 steps): 5 s on 16 vCPUs (Intel Xeon).", "r²SCAN+rVV10 single point with band energies, 2 runs (6 atoms, 4×4×4 k-mesh): 8 s (bands at 5 k-points) and 19 s (bands at 21 k-points) on 4 vCPUs (Intel Xeon).", "r²SCAN+rVV10+SOC single point with band energies (6 atoms, 3×3×3 k-mesh, bands at 6 k-points): 13 s on 16 vCPUs (Intel Xeon).", "Together these used 11 vCPU-minutes."]}}